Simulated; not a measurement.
{"formula": "La5Ge2C2", "space_group": "Pbam", "property": "surface energy and work function", "of": {"face": "(1 1 0)", "terminations": ["Ge, with Ge at 0.58 Å and La at 0.71 Å beneath it as cut", "La, with La at 0.87 Å and C at 0.97 Å beneath it as cut"]}, "method": {"name": "r²SCAN on a slab", "program": "dft", "known_error": "In our r²SCAN tests on four faces of Fe and Ni, work functions were 0.25 to 1.0 eV too low, and Fe's mean surface energy matched measurement; other magnets' are untested."}, "notes": ["The slab was started in the crystal's magnetic order, and no other was tried at the face.", "The surface stress is rough: in our test on one face of a metal, it went from 0.8 to 1.9 N/m with the mesh and the thickness.", "The slab's two sides differ, so its energy and stress are their means, and any pair of numbers is in the order of the terminations.", "The slab is bare and stoichiometric. A learned potential (PET-OMat) chose its cut and starting positions, from which r²SCAN relaxed it, with its middle held. A reconstruction may have been missed, and no other thickness was tried.", "The remaining notes are on the crystal's structure and ground state.", "r²SCAN can give a metal moments that are too large, or that the real one lacks, and can choose the wrong order."], "caution": "The crystal's structure or ground state is in some doubt; see the notes after the results.", "structure": {"cell": {"a": 8.242, "b": 12.995, "c": 4.321}, "sites": [["La", "2a", 0, 0, 0], ["La", "4g", 0.1768, 0.289, 0], ["La", "4h", 0.1648, 0.5623, 0.5], ["Ge", "4h", 0.0417, 0.8281, 0.5], ["C", "4g", 0.0422, 0.4542, 0]], "relaxed_in": "r²SCAN", "starting_structure": "a measured one from the Crystallography Open Database", "slab": {"atoms": 36, "thickness_A": 13.9, "surface_cell": {"a": 4.32, "b": 15.39, "gamma": 90.0}}}, "values": {"mean_surface_energy_J_per_m2": 0.99, "work_function_eV": [3.17, 2.97], "mean_tensile_surface_stress_averaged_over_directions_N_per_m": 1.1, "outer_atoms_move_out_from_slab_middle_A": [{"Ge": -0.47}, {"La": -0.12}]}, "ground_state": {"method": "r²SCAN", "program": "dft", "energy_above_hull_meV_per_atom": 0, "magnetic_order": "antiferromagnetic"}, "notes_on_the_results": {"notes": ["The cut breaks 12.0 La–Ge (3.20 to 3.60 Å), 12.0 La–La (3.60 to 4.03 Å) and 1.5 La–C (2.42 Å) bonds per nm², besides 3.0 La–Ge (3.89 Å) contacts, for the two new faces together.", "Another cut of this face gives 0.9 J/m², as the mean of its two sides.", "The remaining notes are on the crystal's structure and ground state.", "Its volume ends 6% smaller and its cell's a ends 7% shorter than in the measured structure from which it began, which is beyond the usual error."]}, "run_times": {"this_property": ["The learned potential PET-OMat, first guess at the structure, which DFT may not use (18 atoms): 11 s on 4 vCPUs (AMD EPYC).", "The learned potential PET-OMat, screening and relaxations of candidate slabs, 4 runs: from 47 s (at most 96 atoms, 1 face) to 4.8 min (at most 96 atoms, 14 faces) on 16 vCPUs (Intel Xeon), summing to 10 min.", "r²SCAN relaxation in a fixed cell, 4 runs (spin-polarised, cell with vacuum): from 3.7 min (18 atoms, 45 k-points, 7 steps) to 19 min (36 atoms, 27 k-points, 9 steps) on 16 vCPUs, summing to 37 min.", "r²SCAN single point, 7 runs (spin-polarised): from 2.6 min (18 atoms, 455 k-points) to 18 min (36 atoms, 52 k-points, cell with vacuum) on 16 vCPUs (Intel Xeon), summing to 55 min.", "Together these used 27 vCPU-hours.", "These runs were for 4 cuts of its faces together."]}}